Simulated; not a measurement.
{"formula": "Ge0.743Pb0.257Te", "space_group": "R3m", "property": "random alloy", "of": {"alloy": "Ge1-xPbxTe", "x": 0.257}, "method": {"name": "r²SCAN+rVV10 on a special quasirandom cell of 70 atoms, at 0 K and without the entropy of mixing; the gap is HSE06's without spin–orbit coupling, self-consistent on one k-point, plus what a dense mesh adds in the end members, and with degenerate band edges averaged", "program": "Our DFT code, and icet 4.0 for the arrangement", "known_error": "In our tests on 56 compounds of Tl, Pb or Bi, HSE06 without spin–orbit coupling missed the measured gap by 0.5 eV on average, and was usually too wide; in 15 alloys, mostly of tetrahedral semiconductors, its bowing was 0.2 eV off on average."}, "notes": ["A point with no name holds a band edge of an end member, and in the alloy may lie on a valley's slope.", "The distances are means over each shared site's 6 nearest atoms.", "The formation energy is relative to diamond Ge, fcc Pb and trigonal Te.", "Our list of phases has no other structure of this formula, so none was compared.", "Coordinates of k are in the reciprocal axes of the conventional cell."], "values": {"band_gap_eV": 0.94, "band_gap_with_spin_orbit_eV": null, "gap_type": "indirect", "valence_top_at": "near k = (0.17, 0, 0.76)", "conduction_bottom_at": "zone-boundary point k = (0.5, 0, 0.5)", "least_direct_gap_eV": 1.16, "gaps_to_the_conduction_edge_at_other_points_eV": {"near k = (0.37, 0, 0.44)": 1.18, "zone-boundary point k = (0, 0, 1.5)": 1.31}, "bowing_at_this_x_eV": -0.31, "end_members_gaps_in_this_structure_eV": {"GeTe": 0.72, "PbTe": 1.15}, "mixing_energy_meV_per_atom": 25.7, "interaction_parameter_eV_per_shared_site": 0.269, "formation_energy_eV_per_atom": -0.133, "density_g_per_cm3": 6.64, "volume_Å3_per_atom": 29.38, "volume_above_vegards_law_percent": 1.8, "mean_nearest_neighbour_distances_Å": {"Ge–Te": 3.07, "Pb–Te": 3.21}}, "structure": {"cell": {"a": 4.281, "c": 11.106}, "sites": [[{"Ge": 0.743, "Pb": 0.257}, "3a", 0, 0, 0], ["Te", "3a", 0, 0, 0.4688]], "relaxed_in": "r²SCAN+rVV10", "starting_structure": "one between the relaxed GeTe and PbTe, both begun in the structure of GeTe, which is a calculated one from the Materials Project"}, "ground_state": {"method": "r²SCAN+rVV10", "program": "our DFT code", "energy_above_hull_meV_per_atom": 44}, "repeats": [{"of": "a random alloy's supercell", "report": ["Where the record gives no value, any figure that this repeat has for it isn't a value either.", "VASP and our DFT code each calculated the alloy's cell and its end members' again in r²SCAN+rVV10, with the atoms held. The cell had fewer k-points than for its values, whose error the two codes share.", "VASP's mixing energy is 0.0 meV per atom higher, and its forces on the cell differ by up to 0.03 eV/Å.", "On those k-points the cell's gap is 0.73 eV in VASP, and 0.74 in our DFT code. HSE06 wasn't repeated."], "run_times": {"this_calculation": ["Our DFT code, r²SCAN+rVV10 single point with band energies (70 atoms, 1 k-point, bands at 2 k-points): 26 s on 16 vCPUs (AMD EPYC).", "Our DFT code, r²SCAN+rVV10 single point with band energies, 2 runs (2 atoms, bands at 2 k-points): 6 s (9×9×9 k-mesh) and 6 s (8×8×8 k-mesh) on 4 vCPUs (AMD EPYC)."]}}], "notes_on_the_results": {"notes": ["The gap with spin–orbit coupling has no value, since the coupling may have inverted r²SCAN+rVV10's bands, whose gap is 0.77 eV without it. Taken as it stands, the coupling's change of −0.26 eV would give 0.68 eV.", "The bowing is of the gap from near k = (0.17, 0, 0.76) to zone-boundary point k = (0.5, 0, 0.5), which is 0.72 eV in GeTe and 1.34 in PbTe.", "Among measured and predicted phases the hull is of GeTe (R-3m) and PbTe (Fm-3m), and lies 18 meV per atom below the end members in this structure, from which the mixing energy is taken.", "The structure is the supercell's average, in GeTe's symmetry, and the atoms lie up to 0.29 Å from its sites. A learned potential took the relaxation's first steps, and DFT finished it."]}, "run_times": {"this_property": ["Our DFT code, r²SCAN+rVV10 single point, 6 runs (2 atoms): from 4 s (196 k-points, spin-polarised) to 11 s (280 k-points) on 4 vCPUs, summing to 43 s.", "Our DFT code, r²SCAN+rVV10 relaxation, 6 runs (2 atoms): from 7 s (7×7×7 k-mesh, 8 steps) to 12 s (8×8×8 k-mesh, 4 steps) on 4 vCPUs, summing to 53 s.", "Our DFT code, r²SCAN+rVV10 relaxation (70 atoms, 2×2×2 k-mesh, 5 steps): 2.1 min on 16 vCPUs (AMD EPYC).", "Our DFT code, r²SCAN+rVV10 single point with band energies, 7 runs (2 atoms): from 6 s (5×5×5 k-mesh, bands at 32 k-points) to 11 s (432 k-points, bands at 249 k-points) on 4 vCPUs, summing to 53 s.", "Our DFT code, r²SCAN+rVV10 single point with band energies (70 atoms, 1 k-point, bands at 10 k-points): 70 s on 16 vCPUs (AMD EPYC).", "Our DFT code, r²SCAN+rVV10+SOC single point with band energies, 3 runs (2 atoms): from 8 s (6×6×6 k-mesh, bands at 10 k-points) to 11 s (35 k-points, bands at 5 k-points) on 4 vCPUs, summing to 28 s.", "Our DFT code, r²SCAN+rVV10+SOC single point with band energies (70 atoms, 1 k-point, bands at 2 k-points): 2.0 min on 16 vCPUs (AMD EPYC).", "The learned potential PET-MAD, first guess at the structure, which DFT may not use (2 atoms): 13 s on 4 vCPUs (AMD EPYC).", "The learned potential PET-MAD, relaxations of the shaken end members, with the choice of their supercell (70 atoms): 44 s on 4 vCPUs (Intel Xeon).", "Our DFT code, HSE06 single point with band energies, 4 runs (2 atoms, bands at 5 k-points): from 9 s (35 k-points) to 14 s (7×7×7 k-mesh) on 16 vCPUs (AMD EPYC), summing to 46 s.", "icet and the learned potential PET-MAD, search for a special quasirandom structure, and its relaxation to start DFT from (70 atoms): 38 s on 4 vCPUs (Intel Xeon).", "Our DFT code, HSE06 single point with unfolded bands (70 atoms, 1 k-point, bands at 4 k-points): 28 min on 32 vCPUs (AMD EPYC).", "Together these used 17 vCPU-hours.", "Of these, the runs added for a random alloy's supercell (methods run: r²SCAN+rVV10, a learned potential, HSE06, r²SCAN+rVV10+SOC) used 17 vCPU-hours.", "A calculation may also rest on runs that weren't added for it.", "Its runs, timed or not, include those on its pure end members."]}}